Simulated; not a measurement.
{"formula": "ReCoB", "space_group": "Pnma", "property": "orbital make-up of the electronic states", "method": {"name": "r²SCAN, with Löwdin's projections of the states", "program": "our DFT code", "known_error": "In our tests on 61 crystals, our DFT code and VASP agreed within 0.05 eV on a centre and 1 point on a share nine times in ten, but another choice of orbitals often changes a share by 10 to 60% of itself, and typically moves a centre by 0.1 eV, or by 0.3 for an early metal's d and 0.7 for a metal's p."}, "notes": ["Our DFT code projects the states on free atoms' orbitals, made orthogonal by Löwdin's method, and our own script averages over energy, so counts and shares are approximate.", "A shell's centre is the mean energy of the middle 80% of its filled states, over all its element's atoms, and its marks are the means around their 10% and 90% points. Its count includes its share of the bonds, so a formally empty shell has one too.", "Energies are from the Fermi level, and states are counted down to −12 eV, or −17 for B 2p. A shell may have gaps between its marks, so its centre is a mean and needn't be a level. Weight in a distant band can pull a mark far out, and the centre too.", "Densities of states are of both spins, and are converged to about 5%, except beside narrow peaks and in dips. Those at the Fermi level are averaged over about 0.1 eV, so beside a steep edge they take in its tail.", "The rest of the states lies in shells that aren't named, such as most elements' outer s, or in no orbital, as between the atoms. Most metals' empty p shells aren't projected on, so their neighbours' counts and shares take in part of that weight.", "These states are calculated without spin–orbit coupling, which would split Re 5d.", "The remaining notes are on the crystal's structure and ground state.", "r²SCAN puts the magnetic metals Cr, Fe and Co too low in energy beside many of their compounds, so one that has been made can seem unstable, most of all where that element is among its competing phases."], "values": {"filled_shells": {"Re 5d": {"electrons_per_atom": 5.8, "centre_eV": -4.27, "lower_mark_eV": -8.0, "upper_mark_eV": -1.0}, "Co 3d": {"electrons_per_atom": 7.8, "centre_eV": -2.67, "lower_mark_eV": -5.6, "upper_mark_eV": -0.9}, "B 2p": {"electrons_per_atom": 2.7, "centre_eV": -5.34, "lower_mark_eV": -8.1, "upper_mark_eV": -2.5}}, "states_at_the_fermi_level_per_eV_per_atom": 0.62, "mean_states_per_eV_per_atom_in_ranges_from_the_fermi_level": {"−1.5 to 0 eV": 0.74, "−0.3 to 0 eV": 0.49, "0 to 0.3 eV": 0.83, "0 to 1.5 eV": 0.72}, "shares_at_the_fermi_level_percent": {"Re 5d": 48, "Co 3d": 45, "B 2p": 5, "the rest": 3}, "states_at_the_fermi_level_per_eV_per_atom_of_its_element": {"Re 5d": 0.89, "Co 3d": 0.83, "B 2p": 0.086}}, "structure": {"cell": {"a": 5.599, "b": 3.243, "c": 6.465}, "sites": [["Re", "4c", 0.0287, 0.25, 0.1714], ["Co", "4c", 0.1453, 0.25, 0.5552], ["B", "4c", 0.2698, 0.25, 0.8751]], "relaxed_in": "r²SCAN", "starting_structure": "a measured one from the Crystallography Open Database"}, "ground_state": {"method": "r²SCAN", "program": "our DFT code", "energy_above_hull_meV_per_atom": 27, "magnetic_order": "none"}, "notes_on_the_results": {"notes": ["Within 1.5 eV of the Fermi level the density of states, per eV and atom and averaged over about 0.1 eV, is highest (1.28) at −1.25 eV. It stays above half of that from −1.93 to −0.88 eV, which reaches beyond those 1.5 eV. Within 1.5 eV of the Fermi level it is lowest (0.32) at −0.65 eV."]}, "run_times": {"this_property": ["Our DFT code, r²SCAN single point with density of states (12 atoms, 462 k-points, 2,400-point k-mesh for the density of states): 25 s on 16 vCPUs (AMD EPYC)."]}}